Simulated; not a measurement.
{"formula": "HfMnGa2", "space_group": "P4/mmm", "property": "optical response and colour of a metal", "method": {"name": "r²SCAN", "program": "dft", "known_error": "In our tests on 21 metals, its reflectance near 633 nm missed the measured one by 4 percentage points in the median, but by 19 to 28 in copper, TiN and AuAl₂, and in an earlier test by 38 in VN."}, "notes": ["The spectrum is that of independent particles, without local fields or spin–orbit coupling. The free electrons' damping isn't calculated, but taken as 0.1 eV. The transitions between bands are smeared by 0.1 eV, and their lifetimes, which would smooth peaks and dips, are left out.", "A reflectance is a flat surface's at normal incidence, and the colour is that of its mirror reflection in daylight. They and ε are means over polarisations. The film is free-standing and has that mean ε, and the sunlight is AM1.5G. The sphere is far smaller than the wavelength, and a value for a range is a mean over photon energy.", "These are the figures of the magnetic order that is given, and can change much with that order. The plasma energy and colour can be far off if the moments are false. Its magnetic order, with its orbitals, has less symmetry than the structure, and so adds to any difference between polarisations. Domains, or warmth, would average that part out.", "The lowest plasmon is taken as the first energy at which ε₁ rises through zero with an ε₂ under 2, or under 5 if that zero is sharp. The strongest peak of energy loss can lie far higher. Over 8 eV ε₁ often grazes zero, so the plasmon can be many eV wide, and another zero could have counted. Its energy hasn't been tested against measurement.", "The remaining notes are on the crystal's structure and ground state.", "r²SCAN can give a metal moments that are too large, or that the real one lacks, and can choose the wrong order."], "caution": "The crystal's structure or ground state is in some doubt; see the notes after the results.", "structure": {"cell": {"a": 4.085, "c": 3.931}, "sites": [["Hf", "1a", 0, 0, 0], ["Mn", "1c", 0.5, 0.5, 0], ["Ga", "2e", 0, 0.5, 0.5]], "relaxed_in": "r²SCAN", "starting_structure": "a calculated one from the Alexandria database"}, "values": {"unscreened_plasma_energy_of_free_electrons_eV": 3.68, "polarisation_of_plasmon_and_onset": "across c", "lowest_plasmon_eV": 16.0, "interband_onset_eV": null, "reflectance_percent": {"450 nm": 49, "550 nm": 51, "633 nm": 52, "650 nm": 52}, "permittivity_at_633_nm": {"ε1": 1.8, "ε2": 19}, "interband_ε2": {"0.5 eV": 55, "0.75 eV": 46, "1 eV": 40, "1.25 eV": 33, "1.5 eV": 26, "2 eV": 19, "3 eV": 16, "5 eV": 10}, "colour_CIELAB": {"L*": 77, "a*": 0, "b*": 2, "C*": 2}, "sunlight_absorbed_by_an_opaque_piece_percent": 43, "daylight_through_a_10_nm_film_percent": 24, "width_of_hyperbolic_range_eV": null, "absorption_of_a_small_sphere_in_water_um2_per_um3": {"400 to 700 nm": 14, "700 to 1350 nm": 4.9}, "mean_interband_ε2_from_800_to_2500_nm": 39}, "ground_state": {"method": "r²SCAN", "program": "dft", "energy_above_hull_meV_per_atom": 51, "magnetic_order": "antiferromagnetic"}, "notes_on_the_results": {"notes": ["The free electrons' plasma energy is 3.68 eV (3.8 across c and 3.5 along c). The plasmon is given for light polarised across c, where the crystal conducts best. That polarisation's ε₁ first rises through zero at 0.71 eV, but with an ε₂ of 49 that is too damped to count as a plasmon. The lowest zero that is sharp, or has little loss, is the plasmon at 16.00 eV.", "For light polarised across c, the ε₂ of the transitions between bands is already over 1 at 0.3 eV, the lowest energy that is looked at, so no onset is given. A clear window, in which it stays under 1 just above the plasmon, is looked for only where the plasmon lies under 5 eV.", "At 633 nm, by axis, ε is 2.2 + 19i across c and 0.79 + 20i along c. Depending on the polarisation, the reflectance runs from 49 to 53%, a contrast of 4 points.", "The absorption of a small sphere of it in water has no strong, clear peak between 0.5 and 5 eV, but rises to 49 μm² per μm³ by 5 eV. The sphere's plasmon needs ε₁ near −3.5 and a small ε₂.", "From 0.47 eV to 1.34 eV, ε₁ is negative for one polarisation and positive for another, and that is the widest of several such stretches. But to count as hyperbolic it has to be larger in size than ε₂ in both, and no such range is 0.05 eV wide. Within that stretch it comes nearest at 1.08 eV, where ε is −1.2 + 37i across c and −0.86 + 39i along c.", "The order of its spins splits polarisations that the structure makes alike, so its contrast between polarisations and any hyperbolic range may owe something to that order, and aren't given as values.", "The remaining notes are on the crystal's structure and ground state.", "Another structure of this formula, one from the Materials Project in space group Pnma, lies 51 meV per atom below the crystal.", "In its magnetic order, a distortion strains the crystal by up to 0.3%, which is averaged out in the structure that is given."]}, "run_times": {"this_property": ["r²SCAN single point with independent-particle optics (8 atoms, 1,728 k-points, 128 bands, k·p interpolation between the k-points, spin-polarised): 68 s on 16 vCPUs (AMD EPYC)."]}}